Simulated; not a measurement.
{"material": "amorphous SiO₂/largely crystalline HfO₂ with an oxide layer of 75% Dy and 25% Y", "family": "dipole layers between amorphous silica and largely crystalline hafnia", "design": {"dopant": "Y", "codopant": "Dy", "share": 75}, "added_cations_1e14_per_cm2": {"Dy": 5.44, "Y": 1.81}, "method": "Learned potentials made this structure. NEP89 quenched the two films, and PET-MAD relaxed them, and then, with every mass set to 25 u, melted the middle of the stack at 5000 K, held it at 3200 K for 4.5 ps, cooled it to 1400 K in 9 ps and then to 100 K, and relaxed it. r²SCAN in our DFT code at 500 eV (PAW, Γ point, dipole correction) then relaxed it for up to 12 steps, towards 0.12 eV/Å. Atoms tagged 0 stayed where the potentials put them, and those tagged 2 moved as one body. The undoped stacks' and crystalline oxides' values were calculated beforehand in our DFT code, with the same PAW files. A threshold shift is the vacuum step of a blank, which is the same stack with a layer of HfO₂, less this stack's. The learned potential is poor for open 4f shells, so it melted Y in place of Dy, and only the DFT relaxation tells the two apart. There Dy is trivalent, with its 4f electrons held in the core, so their levels are left out of the gap.", "check_against_measurements": "This method missed its check: for six elements, differences between mean shifts were 0.32 V off, where 0.25 was allowed and predicting no change gives 0.44. That supports a large change's direction, and not its size. The other quantities are unchecked. Measured with Dy alone, in other stacks: about −0.25 V from a 1 nm cap, of which an unknown share reached the interface (Van Elshocht et al., Journal of Vacuum Science and Technology B 27, 209, 2009). Measured with Y alone, in other stacks: −0.14 V for 0.1 nm of its oxide, and −0.22 V for 0.7 nm (Zheng et al., IEEE Transactions on Electron Devices, 2022).", "limits": "There is no silicon channel, gate metal or fixed charge, and the layer was put at the interface by hand. The potentials have no explicit long-range electrostatics. PET-MAD's energies favour large dipoles more than r²SCAN's do, so it probably exaggerates differences between layers. The slab's free faces can set its gap. The melt's height is fixed by an assumed volume for each oxide, which the added thickness mostly repeats.", "note": "This is one small glass. Its step scatters from glass to glass by 0.6 to 1.2 V, depending on the layer, so only the mean of many is a prediction. A state's shares are as our DFT code divides it among the atoms, and another division would give other shares.", "caution": "Some of these results are doubtful; see the notes after them.", "zero_of_the_shifts": "The blank only adds HfO₂ to HfO₂, which should shift nothing, yet its vacuum step lies 0.26 ± 0.05 V from that of the stack with no layer, for an unknown cause. So the zero of these shifts is unsure by about that much, and those from the blank were mostly more negative than the measured ones.", "threshold_shift_of_all_cells_V": {"mean": -0.321, "standard_error": 0.068, "cells": 128, "mean_from_the_stack_with_no_layer": -0.056}, "r2SCAN": {"vacuum_step_hafnia_less_silica_eV": -0.725, "slab_gap_eV": 4.044, "highest_filled_state_shares": {"Si": 0.0, "O": 0.94, "Hf": 0.02, "Y": 0.0, "Dy": 0.04}, "lowest_empty_state_shares": {"Si": 0.01, "O": 0.41, "Hf": 0.57, "Y": 0.0, "Dy": 0.01}, "threshold_shift_V": -1.367, "largest_force_left_eV_per_angstrom": 0.526, "dopants": {"Dy": {"effective_coordination_number": 5.05, "oxygen_bond_angstrom": 2.272, "share_of_its_oxygens_on_Si": 0.23, "share_of_its_oxygens_on_Hf": 0.59}, "Y": {"effective_coordination_number": 4.72, "oxygen_bond_angstrom": 2.275, "share_of_its_oxygens_on_Si": 0.3, "share_of_its_oxygens_on_Hf": 0.5}}, "Si_O_Si_bridges": 47, "oxygens_on_one_Si": 3, "O_O_bonds": 0}, "structure_from_the_learned_potentials": {"cell_angstrom": [10.5, 10.5, 29.0], "elements": "Si O Si Si Si O O O O Si O O Si O O O O O Si O O Si O O Si Si O Si O Si O O O O Si O O Si O Si O O O Si Si O Si Si Si O Si O O O Si O O O O O O O O Si O O O O O Si O O O Hf Hf Hf Hf Hf Hf O Hf O Hf O O O O O Hf Hf O O O O Hf O O O Hf O O O O O Hf O O O O Hf Hf Hf Hf O O O O O O O O Hf O Hf O O O Hf O O O O Hf O O O O Hf O Hf O O Hf O O O Y Y Dy Dy O Dy Dy O O O Dy Dy O O O O O O", "tags": "11110110001110111110001100100110001001000111100100111100011001000011011112122121111121212221122221111212121121221211221111211221112211222222122211111111111111111111", "positions_angstrom": [[9.249, 8.731, 11.783], [8.719, 10.22, 11.796], [6.538, 7.751, 11.875], [2.174, 7.061, 9.452], [8.864, 7.868, 6.403], [10.114, 1.891, 12.602], [1.234, 5.776, 9.785], [5.533, 2.681, 6.74], [7.373, 4.471, 6.1], [2.384, 2.802, 8.956], [5.512, 3.588, 15.542], [9.486, 4.304, 10.361], [5.084, 5.026, 11.856], [10.433, 10.126, 8.631], [4.464, 10.167, 10.859], [9.038, 1.363, 9.898], [9.27, 7.995, 10.321], [3.192, 1.639, 9.72], [7.993, 7.466, 9.45], [9.747, 3.645, 5.451], [7.304, 3.575, 8.544], [9.928, 2.061, 5.831], [6.034, 6.269, 12.32], [1.887, 4.913, 14.593], [4.35, 5.27, 8.86], [6.373, 3.944, 7.251], [2.259, 7.968, 10.772], [0.784, 9.171, 7.619], [3.167, 4.187, 8.741], [2.119, 5.432, 13.088], [1.002, 4.729, 12.122], [6.188, 0.344, 5.721], [8.029, 0.079, 7.567], [1.421, 7.861, 8.304], [0.592, 4.499, 10.56], [2.064, 2.247, 7.492], [4.922, 0.519, 8.074], [6.068, 2.146, 11.745], [10.311, 8.581, 6.482], [8.949, 4.845, 6.233], [3.718, 6.763, 8.94], [1.901, 7.039, 13.213], [8.039, 7.894, 12.626], [8.51, 4.555, 9.088], [4.576, 0.797, 9.689], [1.906, 10.106, 6.936], [2.13, 1.106, 6.359], [9.03, 1.323, 11.58], [5.07, 1.144, 6.574], [5.334, 5.141, 7.591], [4.469, 10.044, 12.654], [5.615, 8.78, 12.698], [5.719, 1.857, 10.206], [7.739, 5.891, 9.558], [7.746, 10.481, 5.961], [3.649, 1.097, 5.776], [9.071, 6.394, 5.728], [5.094, 5.014, 10.259], [5.672, 3.612, 12.324], [9.815, 1.931, 7.46], [0.899, 1.515, 5.36], [5.265, 1.107, 12.74], [9.45, 4.824, 7.79], [9.256, 0.728, 8.399], [8.181, 7.773, 7.888], [7.981, 8.925, 5.521], [3.613, 5.178, 12.509], [7.627, 2.037, 12.044], [8.751, 1.072, 5.244], [1.827, 8.368, 12.263], [6.704, 8.052, 10.294], [1.156, 3.138, 9.924], [8.863, 7.653, 16.024], [7.075, 9.106, 23.327], [5.37, 7.394, 18.194], [8.825, 6.522, 22.228], [5.322, 1.27, 22.226], [3.595, 4.737, 19.627], [5.322, 6.519, 22.229], [8.814, 3.711, 19.876], [7.114, 4.781, 19.679], [0.807, 0.275, 15.269], [8.874, 2.214, 18.368], [1.71, 7.82, 16.229], [1.821, 10.4, 23.697], [5.4, 3.706, 19.843], [0.078, 5.113, 21.749], [0.094, 6.15, 17.919], [0.074, 9.108, 23.328], [1.822, 6.52, 22.233], [0.07, 10.362, 21.744], [1.831, 8.877, 19.785], [1.823, 6.207, 20.003], [3.571, 10.357, 21.742], [0.074, 3.856, 23.33], [7.074, 2.383, 21.938], [1.821, 2.706, 23.753], [5.311, 6.245, 19.937], [8.828, 7.5, 18.389], [5.189, 0.963, 19.958], [8.914, 6.265, 20.062], [8.825, 7.957, 23.755], [3.658, 8.523, 17.913], [5.322, 10.398, 23.698], [7.04, 9.988, 19.64], [0.074, 7.638, 21.938], [3.669, 3.178, 18.122], [7.286, 6.011, 18.084], [8.821, 10.399, 23.702], [3.494, 10.025, 19.548], [8.824, 1.27, 22.227], [3.574, 9.106, 23.326], [0.083, 10.086, 19.682], [1.823, 7.96, 23.756], [5.295, 8.935, 19.732], [7.089, 8.585, 17.993], [7.075, 10.356, 21.742], [3.572, 7.632, 21.94], [7.226, 0.875, 18.224], [8.786, 8.937, 19.878], [10.472, 8.738, 18.048], [5.51, 2.133, 18.325], [0.073, 2.39, 21.935], [1.732, 2.207, 18.245], [2.843, 9.515, 12.749], [7.074, 7.633, 21.939], [8.82, 5.148, 23.699], [1.845, 7.48, 18.245], [8.907, 0.998, 20.122], [0.026, 3.42, 18.1], [5.323, 2.706, 23.752], [3.57, 5.105, 21.746], [0.111, 4.826, 19.598], [1.844, 3.68, 19.782], [7.071, 5.107, 21.744], [3.572, 2.383, 21.938], [5.321, 5.148, 23.702], [3.572, 3.855, 23.329], [8.825, 2.707, 23.755], [1.82, 1.272, 22.224], [1.783, 0.972, 20.116], [5.324, 7.957, 23.753], [7.074, 3.854, 23.327], [1.823, 5.149, 23.709], [3.469, 5.86, 17.893], [10.476, 0.848, 18.103], [2.749, 9.911, 15.907], [0.108, 6.323, 15.636], [3.49, 4.222, 16.144], [6.944, 8.25, 15.004], [2.724, 0.422, 17.884], [7.213, 4.83, 16.161], [6.02, 1.245, 15.023], [0.232, 8.695, 12.403], [1.863, 2.757, 16.241], [7.132, 3.426, 17.929], [9.572, 10.175, 16.276], [0.027, 2.559, 14.863], [4.944, 1.067, 16.777], [4.492, 10.131, 14.417], [7.554, 10.2, 15.189], [9.258, 4.645, 15.278], [5.765, 6.829, 16.167], [8.982, 1.882, 16.228]]}, "structure_after_r2SCAN": {"cell_angstrom": [10.5, 10.5, 29.0], "elements": "Si O Si Si Si O O O O Si O O Si O O O O O Si O O Si O O Si Si O Si O Si O O O O Si O O Si O Si O O O Si Si O Si Si Si O Si O O O Si O O O O O O O O Si O O O O O Si O O O Hf Hf Hf Hf Hf Hf O Hf O Hf O O O O O Hf Hf O O O O Hf O O O Hf O O O O O Hf O O O O Hf Hf Hf Hf O O O O O O O O Hf O Hf O O O Hf O O O O Hf O O O O Hf O Hf O O Hf O O O Y Y Dy Dy O Dy Dy O O O Dy Dy O O O O O O", "tags": "11110110001110111110001100100110001001000111100100111100011001000011011112122121111121212221122221111212121121221211221111211221112211222222122211111111111111111111", "positions_angstrom": [[9.379, 8.536, 11.721], [9.067, 10.083, 11.669], [6.611, 7.647, 11.796], [2.189, 7.08, 9.438], [8.864, 7.868, 6.403], [10.213, 1.965, 12.315], [1.261, 5.797, 9.792], [5.533, 2.681, 6.74], [7.373, 4.471, 6.1], [2.384, 2.802, 8.956], [5.615, 3.695, 14.74], [9.494, 4.318, 10.352], [5.186, 4.892, 11.828], [10.433, 10.126, 8.631], [4.439, 10.122, 10.822], [8.942, 1.369, 9.851], [9.388, 7.849, 10.24], [3.246, 1.683, 9.735], [8.042, 7.417, 9.425], [9.747, 3.645, 5.451], [7.304, 3.575, 8.544], [9.928, 2.061, 5.831], [6.056, 6.197, 12.299], [1.841, 4.911, 14.477], [4.35, 5.27, 8.86], [6.373, 3.944, 7.251], [2.278, 8.111, 10.664], [0.784, 9.171, 7.619], [3.167, 4.187, 8.741], [2.252, 5.348, 12.995], [1.026, 4.757, 12.079], [6.188, 0.344, 5.721], [8.029, 0.079, 7.567], [1.421, 7.861, 8.304], [0.599, 4.507, 10.532], [2.064, 2.247, 7.492], [4.922, 0.519, 8.074], [6.148, 1.987, 11.71], [10.311, 8.581, 6.482], [8.949, 4.845, 6.233], [3.718, 6.763, 8.94], [2.398, 6.968, 12.992], [8.112, 7.773, 12.488], [8.512, 4.537, 9.086], [4.584, 0.765, 9.678], [1.906, 10.106, 6.936], [2.13, 1.106, 6.359], [9.097, 1.208, 11.495], [5.07, 1.144, 6.574], [5.334, 5.141, 7.591], [4.548, 9.963, 12.602], [5.651, 8.691, 12.536], [5.831, 1.698, 10.171], [7.724, 5.86, 9.541], [7.746, 10.481, 5.961], [3.649, 1.097, 5.776], [9.071, 6.394, 5.728], [5.103, 5.025, 10.238], [5.986, 3.536, 12.088], [9.815, 1.931, 7.46], [0.899, 1.515, 5.36], [5.226, 1.05, 12.716], [9.45, 4.824, 7.79], [9.256, 0.728, 8.399], [8.181, 7.773, 7.888], [7.981, 8.925, 5.521], [3.708, 4.771, 12.511], [7.654, 1.652, 12.166], [8.751, 1.072, 5.244], [1.95, 8.312, 12.215], [6.767, 8.037, 10.233], [1.138, 3.14, 9.887], [8.356, 7.198, 15.589], [6.681, 8.939, 22.706], [4.904, 7.155, 17.604], [8.431, 6.355, 21.607], [4.929, 1.103, 21.604], [3.191, 4.672, 19.055], [4.929, 6.353, 21.608], [8.469, 3.547, 19.253], [6.776, 4.627, 19.09], [0.654, 0.262, 14.69], [8.516, 2.078, 17.73], [1.183, 7.954, 15.647], [1.428, 10.234, 23.075], [5.055, 3.57, 19.309], [-0.316, 4.946, 21.127], [-0.236, 6.016, 17.313], [-0.32, 8.942, 22.706], [1.429, 6.353, 21.611], [-0.323, 10.196, 21.122], [1.436, 8.751, 19.119], [1.443, 6.084, 19.394], [3.178, 10.191, 21.12], [-0.32, 3.69, 22.708], [6.681, 2.216, 21.316], [1.428, 2.54, 23.132], [4.883, 6.081, 19.39], [8.39, 7.351, 17.753], [4.848, 0.777, 19.376], [8.551, 6.104, 19.433], [8.431, 7.791, 23.134], [3.279, 8.433, 17.275], [4.929, 10.232, 23.077], [6.612, 9.86, 18.961], [-0.319, 7.472, 21.316], [3.298, 3.132, 17.688], [6.824, 5.926, 17.586], [8.428, 10.232, 23.081], [3.146, 9.844, 18.993], [8.431, 1.104, 21.606], [3.18, 8.939, 22.705], [-0.337, 9.933, 19.07], [1.43, 7.793, 23.135], [4.922, 8.75, 19.133], [6.61, 8.504, 17.251], [6.682, 10.189, 21.121], [3.179, 7.466, 21.319], [6.745, 0.756, 17.468], [8.306, 8.789, 19.23], [10.036, 8.583, 17.489], [5.125, 2.097, 17.85], [-0.32, 2.224, 21.313], [1.417, 2.098, 17.724], [2.861, 9.551, 12.753], [6.681, 7.466, 21.317], [8.427, 4.982, 23.078], [1.478, 7.382, 17.6], [8.467, 0.832, 19.438], [-0.322, 3.267, 17.456], [4.93, 2.54, 23.13], [3.176, 4.939, 21.125], [-0.258, 4.693, 18.975], [1.433, 3.554, 19.234], [6.678, 4.94, 21.122], [3.179, 2.217, 21.317], [4.928, 4.981, 23.08], [3.179, 3.688, 22.708], [8.432, 2.54, 23.134], [1.427, 1.105, 21.603], [1.374, 0.802, 19.5], [4.93, 7.791, 23.131], [6.68, 3.688, 22.706], [1.43, 4.983, 23.087], [3.138, 5.796, 17.331], [10.178, 0.697, 17.482], [2.563, 9.981, 15.389], [-0.216, 6.206, 15.066], [3.521, 3.766, 15.568], [6.376, 8.354, 14.868], [2.682, 0.435, 17.374], [7.062, 4.949, 15.536], [6.409, 1.402, 14.88], [0.31, 8.324, 12.466], [1.695, 2.518, 15.73], [6.774, 3.32, 17.324], [9.527, 9.959, 15.652], [-0.144, 2.541, 14.48], [4.564, 1.721, 15.964], [4.649, 9.86, 14.355], [7.599, 10.026, 14.685], [9.11, 4.498, 14.668], [5.314, 6.606, 15.669], [8.607, 1.778, 15.646]]}, "notes_on_the_results": {"known_limit": "Where our DFT code holds a lanthanide's 4f shell in the core, it uses pslibrary's PAW files with an added f projector. That projector was set by agreement with VASP, so a repeat in VASP isn't wholly independent. "}, "run_times": ["melt and quench of 2 cells with the learned potential PET-MAD, 64 runs (164 atoms): 2,912 to 4,964 s each on 4 vCPUs (AMD EPYC, Intel Xeon).", "r²SCAN relaxation in our DFT code, 128 runs (164 atoms): 131 to 1,145 s each on 16 vCPUs (AMD EPYC, Intel Xeon).", "HSE06 single point in our DFT code, 4 runs (164 atoms): 548 to 1,209 s each on 16 vCPUs (AMD EPYC, Intel Xeon)."]}